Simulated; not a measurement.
{"formula": "PaPdCu4", "space_group": "F-43m", "property": "optical response and colour of a metal", "method": {"name": "r²SCAN", "program": "dft", "known_error": "In our tests on 21 metals, its reflectance near 633 nm missed the measured one by 4 percentage points in the median, but by 19 to 28 in copper, TiN and AuAl₂, and in an earlier test by 38 in VN."}, "notes": ["The spectrum is that of independent particles, without local fields or spin–orbit coupling. The free electrons' damping isn't calculated, but taken as 0.1 eV. The transitions between bands are smeared by 0.1 eV, and their lifetimes, which would smooth peaks and dips, are left out.", "A reflectance is a flat surface's at normal incidence, and the colour is that of its mirror reflection in daylight. They and ε are means over polarisations. The film is free-standing and has that mean ε, and the sunlight is AM1.5G. The sphere is far smaller than the wavelength, and a value for a range is a mean over photon energy. The dip is the lowest clear local minimum from 390 to 750 nm, and its place is only rough.", "r²SCAN puts the filled d bands of Cu too high, so any transitions from them begin too low, in a true metal by some tenths of an eV. Correlation, which makes the electrons of a narrow f band heavier, is left out, so the real plasma energies are probably lower. r²SCAN misplaces the f levels of Pa, so the transitions from or to them are unreliable.", "The lowest plasmon is taken as the first energy at which ε₁ rises through zero with an ε₂ under 2, or under 5 if that zero is sharp. The strongest peak of energy loss can lie far higher. Over 8 eV ε₁ often grazes zero, so the plasmon can be many eV wide, and another zero could have counted. Its energy hasn't been tested against measurement.", "The remaining notes are on the crystal's structure and ground state.", "Few compounds of Pa have been made, so a missing competing phase is likelier than usual.", "DFT can miss strong correlation in the 5f bands of protactinium, so the real states at the Fermi level may be quite different."], "values": {"unscreened_plasma_energy_of_free_electrons_eV": 3.12, "lowest_plasmon_eV": 10.76, "interband_onset_eV": null, "reflectance_percent": {"450 nm": 53, "550 nm": 47, "633 nm": 47, "650 nm": 47}, "permittivity_at_633_nm": {"ε1": 9.1, "ε2": 18}, "dip_in_reflectance": {"wavelength_nm": 580, "reflectance_percent": 46}, "interband_ε2": {"0.5 eV": 43, "0.75 eV": 26, "1 eV": 25, "1.25 eV": 24, "1.5 eV": 22, "2 eV": 18, "3 eV": 18, "5 eV": 14}, "colour_CIELAB": {"L*": 75, "a*": -1, "b*": -5, "C*": 5}, "sunlight_absorbed_by_an_opaque_piece_percent": 49, "daylight_through_a_10_nm_film_percent": 22, "absorption_of_a_small_sphere_in_water_um2_per_um3": {"400 to 700 nm": 11, "700 to 1350 nm": 5.1}, "mean_interband_ε2_from_800_to_2500_nm": 27}, "structure": {"cell": {"a": 7.02}, "sites": [["Pa", "4a", 0, 0, 0], ["Pd", "4c", 0.25, 0.25, 0.25], ["Cu", "16e", 0.6238, 0.6238, 0.6238]], "relaxed_in": "r²SCAN", "starting_structure": "a calculated one from the Open Quantum Materials Database"}, "ground_state": {"method": "r²SCAN", "program": "dft", "energy_above_hull_meV_per_atom": 0, "magnetic_order": "none"}, "notes_on_the_results": {"notes": ["The mean ε₁ first rises through zero at 0.73 eV, but with an ε₂ of 30 that is too damped to count as a plasmon. The lowest zero that is sharp, or has little loss, is the plasmon at 10.76 eV.", "Up to 8 eV, the mean ε₂ of the transitions between bands has local peaks of 24 at 2.6 eV, 19 at 4.0 eV and 15 at 4.9 eV. It is already over 1 at 0.3 eV, the lowest energy that is looked at, so no onset is given. A clear window, in which it stays under 1 just above the plasmon, is looked for only where the plasmon lies under 5 eV.", "Between 0.5 and 5 eV, a small sphere of it in water absorbs with its most prominent peak at 3.39 eV, where its cross-section for each volume is 26 μm² per μm³ and ε is 1.4 + 12i. By 5 eV that cross-section has risen further, to 38. The sphere's plasmon needs ε₁ near −3.5 and a small ε₂."]}, "run_times": {"this_property": ["r²SCAN single point with independent-particle optics (6 atoms, 9×9×9 k-mesh, 99 bands, k·p interpolation between the k-points): 56 s on 4 vCPUs (Intel Xeon)."]}}